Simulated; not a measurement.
{"formula": "AuZnGa2", "space_group": "P2_1/m", "property": "Bader charges", "method": {"name": "r²SCAN, with Bader's analysis of the density", "program": "our DFT code", "known_error": "In our tests on over 100 crystals, our DFT code's and VASP's mean charges of an element differed by 0.01 e in the median, and by about 0.3 e at most, in perchlorates, where our DFT code's match a calculation with all the electrons."}, "notes": ["A Bader charge is not an oxidation state: in a salt it's usually smaller, and in an alloy it also counts how the atoms share the space.", "Our own script averages the atoms' charges, and gives any maximum of the density on a bond between two like atoms of a non-metal or metalloid to those atoms.", "Electrons between the atoms, as in an electride, count as an atom's unless the density has a maximum there.", "The values leave out spin–orbit coupling."], "structure": {"cell": {"a": 3.947, "b": 7.923, "c": 4.75, "beta": 110.68}, "sites": [["Au", "2e", 0.1888, 0.25, 0.4107], ["Zn", "2e", 0.8726, 0.25, 0.8339], ["Ga", "4f", 0.3586, 0.5377, 0.7266]], "relaxed_in": "r²SCAN", "starting_structure": "a calculated one from the Alexandria database"}, "values": {"mean_charges_e": {"Au": -1.14, "Zn": 0.46, "Ga": 0.34}, "mean_basin_volumes_Å3": {"Au": 22.9, "Zn": 14.7, "Ga": 15.9}}, "ground_state": {"method": "r²SCAN", "program": "our DFT code", "energy_above_hull_meV_per_atom": 68, "magnetic_order": "none"}, "run_times": {"this_property": ["Our DFT code, r²SCAN single point with Bader charges (8 atoms, 660 k-points): 16 s on 16 vCPUs (AMD EPYC)."]}}